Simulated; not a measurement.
{"formula": "Ba2PtO4", "space_group": "I4/mmm", "property": "electric field gradients and quadrupole couplings", "method": {"name": "r²SCAN", "program": "dft", "known_error": "In our tests on 74 crystals, none a known magnet or with a U, 83 quadrupole couplings lay typically 10% from the measured ones, but small ones can be far off, and in four salts with nearly degenerate d orbitals Fe's Mössbauer splittings were mostly 1.6 to 3 times too large."}, "notes": ["The gradients are for atoms at rest. Vzz is the tensor's principal value of largest size. A coupling is the size of eQVzz/h, for the isotope's tabulated quadrupole moment Q (Stone, IAEA, INDC(NDS)-0833, 2021). A site's number counts its element's sites in the structure's order.", "Spin–orbit coupling is left out, which can move the gradients at and beside Pt. In our tests it moved some heavy elements' by next to nothing, and Bi's in Bi₂Se₃ by over half.", "The remaining notes are on the crystal's structure and ground state.", "Without a U, r²SCAN can turn an insulating oxide or halide with moments into a metal.", "r²SCAN can give a metal moments that are too large, or that the real one lacks, and can choose the wrong order."], "caution": "Some of these results are doubtful; see the notes after them.", "values": {"sites": {"Ba": {"Vzz_1e21_V_per_m2": -1.85, "asymmetry": 0.0, "isotope": "137Ba", "quadrupole_coupling_size_MHz": 10.6, "highest_NQR_line_MHz": 5.28}, "Pt": {"Vzz_1e21_V_per_m2": null}, "O1": {"Vzz_1e21_V_per_m2": 20.2, "asymmetry": 0.0, "Vzz_axis": "at right angles to c (towards a neighbouring Pt)", "isotope": "17O", "quadrupole_coupling_size_MHz": 12.5, "highest_NQR_line_MHz": 3.75}, "O2": {"Vzz_1e21_V_per_m2": 11.8, "asymmetry": 0.0, "Vzz_axis": "along c (towards a neighbouring Pt)", "isotope": "17O", "quadrupole_coupling_size_MHz": 7.31, "highest_NQR_line_MHz": 2.19}}}, "structure": {"cell": {"a": 4.081, "c": 13.208}, "sites": [["Ba", "4e", 0, 0, 0.356], ["Pt", "2a", 0, 0, 0], ["O", "4c", 0, 0.5, 0], ["O", "4e", 0, 0, 0.155]], "relaxed_in": "r²SCAN", "starting_structure": "a calculated one from the Alexandria database"}, "ground_state": {"method": "r²SCAN", "program": "dft", "energy_above_hull_meV_per_atom": 62, "magnetic_order": "ferromagnetic", "kind_of_order_is_decided_in_this_method": false}, "notes_on_the_results": {"notes": ["The run for the nuclei lost most of the crystal's weak moments, so its values aren't those of the magnetic state.", "In 10²¹ V/m², Vzz comes out as −18.5 (asymmetry 0.00) at Pt. That isn't given as a value, since it's what is left of large parts that cancel, on which our codes have disagreed.", "By Löwdin's projections, O1's p orbital along the axis of Vzz holds 1.36 electrons, and the two across it 1.79 each on average; O2's p orbital along the axis of Vzz holds 1.46 electrons, and the two across it 1.74 each on average. These counts move charge from anions to cations, so they compare only between sites with like neighbours, and to about 0.03 electron. In our tests such counts followed large changes of a gradient, but not always those of about 10%.", "At Ba, a coarser mesh of k-points may change the gradient by up to a quarter, or by 0.04 × 10²¹ V/m² where it is small.", "The remaining notes are on the crystal's structure and ground state.", "The magnetic order is undecided, since the lowest states are too close to rank with confidence.", "The moments vanish in a run with spin–orbit coupling, so the magnetic order that is given may exist only without it."]}, "run_times": {"this_property": ["r²SCAN single point with electric field gradients, 2 runs (7 atoms, spin-polarised): 18 s (1,728 k-points) and 59 s (4,000 k-points) on 16 vCPUs (AMD EPYC).", "r²SCAN single point (7 atoms, 784 k-points, spin-polarised): 48 s on 4 vCPUs (AMD EPYC).", "Together these used 24 vCPU-minutes."]}}